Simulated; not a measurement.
{"formula": "BiBr2Cl", "space_group": "C2/m", "property": "phonon spectrum", "method": {"name": "harmonic phonons by finite displacements in r²SCAN+rVV10", "program": "The DFT code for the forces and phonopy 4.13 for the dynamical matrices, with our own scripts for the force constants, their interpolation and the sums", "known_error": "In our tests of r²SCAN on insulators without moments, the highest optical frequency at Γ, without any longitudinal shift, was typically 1.3% from the measured one (91 crystals) and the entropy at 298 K 1.2% (62), with nine in ten within about 6 and 4%, but one soft polar mode was 30% too low. Those tests had phonopy's usual interpolation, and not this one, which hasn't been tested against measurement. It's least sure for the softest sound waves, which it can make too stiff or too soft, and so for the displacements, above all in layers, chains or molecules."}, "notes": ["The force constants are from frozen waves at 6 distinct wavevectors, on a superlattice that is at least 13 Å across. 4 further waves were calculated apart, and the interpolation doesn't use them.", "The LO–TO splitting is from Born charges and ε∞ found by perturbation theory with r²SCAN.", "The optical frequencies at Γ are without the shift of the longitudinal modes.", "The sums over the modes are given whether or not the crystal survives to each temperature, and leave out anharmonicity and thermal expansion.", "An instability between the calculated wavevectors could be missed, as could a weak one to a uniform strain.", "The Debye temperature is that of a Debye spectrum with the same mean frequency, and can lie far from the usual one, which rests on the sound waves.", "Wavevectors q are in the reciprocal axes of the conventional cell. After ≡ comes the shortest equivalent one.", "The vibrations are calculated without spin–orbit coupling, which can shift them with such heavy atoms.", "The remaining notes are on the crystal's structure and ground state.", "Without spin–orbit coupling, the gap in r²SCAN+rVV10 of a compound of Pb, Bi or Po can be far wider than the real one, as it is in PbTe and Bi₂Te₃.", "With spin–orbit coupling a gap in r²SCAN+rVV10 is usually too narrow, so it needn't be nearer the real one than the gap without."], "caution": "Some of these results are doubtful; see the notes after them.", "structure": {"cell": {"a": 7.15, "b": 12.079, "c": 6.732, "beta": 110.19}, "sites": [["Bi", "4g", 0, 0.1661, 0], ["Br", "8j", 0.2465, 0.1671, 0.7414], ["Cl", "4i", 0.2235, 0, 0.2469]], "relaxed_in": "r²SCAN+rVV10", "starting_structure": "a calculated one, made by putting other elements into a structure from the Materials Project or the Crystallography Open Database and relaxing it with the learned potential PET-OMat"}, "values": {"has_imaginary_modes": null, "highest_frequency_cm-1": 232, "optical_frequencies_at_gamma_cm-1": [34, 36, 42, 58, 62, 65, 70, 72, 80, 82, 96, 108, 129, 140, 150, 155, 158, 167, 191, 211, 213], "highest_longitudinal_frequency_at_gamma_cm-1": 232, "frequencies_at_zone_boundary_cm-1": {"q = (1, 0, 0) ≡ (0, 1, 0)": [8, 24, 32, 42, 44, 45, 52, 60, 61, 65, 67, 82, 82, 96, 124, 137, 150, 151, 157, 163, 170, 213, 218, 220], "q = (1/2, 1/2, 0)": [17, 26, 30, 44, 45, 48, 50, 54, 57, 72, 73, 74, 82, 103, 128, 143, 146, 147, 160, 160, 167, 197, 213, 220], "q = (0, 0, 1/2)": [17, 18, 27, 34, 42, 47, 48, 60, 64, 72, 75, 78, 82, 102, 107, 125, 142, 151, 152, 166, 167, 191, 214, 225], "q = (1, 0, 1/2) ≡ (0, 1, 1/2)": [18, 25, 31, 41, 47, 51, 52, 52, 59, 66, 75, 77, 79, 98, 114, 141, 143, 159, 159, 163, 169, 203, 210, 213], "q = (1/2, 1/2, 1/2)": [20, 26, 28, 36, 41, 47, 51, 55, 60, 74, 77, 77, 80, 101, 126, 129, 143, 149, 164, 167, 168, 202, 210, 216]}, "dispersion_cm-1": {"(ζ, 0, 0)": {"ζ = 0": [0, 0, 0, 34, 37, 41, 58, 62, 65, 70, 72, 80, 82, 108, 129, 140, 150, 152, 155, 161, 167, 191, 213, 225], "ζ = 1/4*": [16, 17, 26, 35, 40, 43, 56, 58, 65, 73, 73, 77, 83, 111, 121, 141, 150, 152, 153, 163, 165, 193, 213, 223], "ζ = 1/2*": [23, 25, 33, 41, 46, 47, 49, 52, 61, 72, 75, 82, 86, 106, 117, 144, 145, 152, 154, 164, 164, 198, 212, 219], "ζ = 3/4*": [25, 29, 30, 37, 44, 49, 49, 56, 62, 69, 80, 82, 93, 98, 112, 140, 146, 153, 156, 163, 167, 209, 212, 219], "ζ = 1": [8, 24, 32, 42, 44, 45, 52, 60, 61, 65, 67, 82, 82, 96, 124, 137, 150, 151, 157, 163, 170, 213, 218, 220]}, "(0, ζ, 0)": {"ζ = 0": [0, 0, 0, 34, 37, 41, 58, 63, 65, 70, 72, 80, 82, 96, 129, 136, 150, 155, 158, 166, 167, 211, 213, 232], "ζ = 1/4*": [8, 10, 16, 34, 37, 42, 58, 61, 68, 70, 73, 78, 82, 96, 128, 136, 150, 155, 157, 166, 167, 211, 213, 231], "ζ = 1/2*": [12, 16, 32, 34, 39, 42, 56, 58, 68, 70, 73, 78, 82, 96, 126, 136, 152, 153, 153, 165, 169, 211, 215, 227], "ζ = 3/4*": [10, 21, 33, 42, 43, 43, 53, 58, 65, 66, 71, 81, 82, 96, 124, 137, 151, 152, 155, 164, 170, 212, 217, 222], "ζ = 1": [8, 24, 32, 42, 44, 45, 52, 60, 61, 65, 67, 82, 82, 96, 124, 137, 150, 151, 157, 163, 170, 213, 218, 220]}, "(0, 0, ζ)": {"ζ = 0": [0, 0, 0, 34, 37, 41, 58, 62, 65, 70, 72, 80, 82, 96, 108, 129, 140, 150, 155, 165, 167, 191, 213, 226], "ζ = 1/8*": [9, 10, 13, 35, 37, 41, 57, 60, 67, 70, 72, 80, 82, 97, 108, 128, 140, 150, 155, 165, 167, 191, 213, 226], "ζ = 1/4*": [15, 16, 23, 37, 38, 41, 55, 59, 68, 71, 73, 79, 82, 100, 108, 126, 141, 150, 154, 165, 166, 191, 213, 226], "ζ = 3/8*": [17, 17, 27, 35, 42, 42, 52, 59, 66, 72, 74, 78, 82, 101, 107, 125, 142, 150, 152, 166, 167, 191, 214, 225], "ζ = 1/2": [17, 18, 27, 34, 42, 47, 48, 60, 64, 72, 75, 78, 82, 102, 107, 125, 142, 151, 152, 166, 167, 191, 214, 225]}}, "density_of_states": {"bin_width_cm-1": 20, "percent_of_modes": [3, 14, 17, 15, 6, 6, 5, 13, 9, 2, 9, 1]}, "mean_frequency_cm-1": 102, "mean_frequency_by_element_cm-1": {"Bi": 80, "Br": 93, "Cl": 142}, "debye_temperature_of_the_mean_frequency_K": 196, "widest_gap_cm-1": 11, "branch_groups": [{"branches": 21, "range_cm-1": [0, 180], "kinetic_energy_percent": {"Br": 56, "Bi": 27, "Cl": 17}}, {"branches": 3, "range_cm-1": [191, 232], "kinetic_energy_percent": {"Cl": 82, "Bi": 11}}], "zero_point_energy_meV_per_atom": 19.0, "vibrational_free_energy_meV_per_atom": {"50 K": 17, "100 K": 7, "200 K": -25, "298 K": -70, "600 K": -251, "1000 K": -551}, "vibrational_entropy_J_per_K_mol_atoms": {"50 K": 11.4, "100 K": 23.3, "200 K": 38.7, "298 K": 48.3, "600 K": 65.5, "1000 K": 78.1}, "isochoric_heat_capacity_J_per_K_mol_atoms": {"50 K": 13.8, "100 K": 20.2, "200 K": 23.5, "298 K": 24.3, "600 K": 24.8, "1000 K": 24.9}, "isochoric_specific_heat_at_298_K_J_per_g_K": 0.24, "mean_on_site_force_constant_N_per_m": {"Bi": 119, "Br": 53, "Cl": 51}, "rms_displacement_along_one_axis_at_298_K_Å": null, "rms_displacement_along_one_axis_at_0_K_Å": null, "rms_displacement_by_axis_at_298_K_Å": null}, "ground_state": {"method": "r²SCAN+rVV10", "program": "dft", "energy_above_hull_meV_per_atom": 13, "magnetic_order": "none"}, "notes_on_the_results": {"notes": ["For the interpolation, each force constant, apart from the dipoles' part, which is summed by Ewald's method, is shared among its pair's periodic images, with weights that fall as the seventh power of their distance, and the shares are then adjusted to meet Born and Huang's conditions of rotational invariance and zero stress. That leaves the modes at the superlattice's own wavevectors as they were calculated.", "Calculated apart, the lowest mode is 18 cm⁻¹ at q = (1/5, 3/5, −1/5), where the interpolation gives 19, and 15 cm⁻¹ at q = (1/3, 0, −1/6), where the interpolation gives 18, and 19 cm⁻¹ at q = (1/8, 3/8, −3/8), where the interpolation gives 18, and 9 cm⁻¹ at q = (0, 1/4, 1/8), where the interpolation gives 12.", "The zone's boundary is listed only where a wave doubles the cell. The softest mode there has 61% of its kinetic energy on Br and 36% on Bi. Br moves furthest.", "A mode at Γ or on the zone's boundary is too soft, beside the calculation's noise, to be sure of its frequency or that it's real, so the displacements are unsettled and may be far off, and the sums at 50 to 200 K are less sure than the rest.", "The dispersion's lines are in the reciprocal axes of the conventional cell, and run from Γ up to the wave that doubles the primitive cell. A point with * is interpolated, which is least sure for the lowest branches, and can make a real mode imaginary, or an imaginary one real. At ζ = 0 the longitudinal modes have their shift for that direction.", "The remaining notes are on the crystal's structure and ground state.", "Learned potentials relaxed some other structures of this formula and put them higher, and DFT didn't calculate them, so one may still be lower."]}, "run_times": {"this_property": ["r²SCAN+rVV10 single point, 19 runs (8 atoms): from 16 s (54 k-points) to 43 s (96 k-points) on 4 vCPUs (Intel Xeon), summing to 9.1 min.", "r²SCAN+rVV10 single point, 88 runs: from 6 s (16 atoms, 32 k-points) to 4.0 min (64 atoms, 12 k-points) on 16 vCPUs, summing to 91 min.", "r²SCAN DFPT permittivity and Born charges with their ground state (8 atoms, 36 k-points, further k-points of its own for the field's response): 13 s on 16 vCPUs (Intel Xeon).", "phonopy, phonon spectrum and thermal properties from given force constants (8 atoms): 2 s on 4 vCPUs (AMD EPYC).", "phonopy, phonon spectrum and thermal properties from given force constants (8 atoms): 9 s on 1 vCPU (Intel Xeon).", "phonopy, phonon density of states from given force constants (8 atoms): 3 s on 1 vCPU (Intel Xeon).", "phonopy, phonon dispersion from given force constants (8 atoms): 1 s on 1 vCPU (Intel Xeon).", "Together these used 25 vCPU-hours."]}}